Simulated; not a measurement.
{"formula": "Sr2MnRh2", "space_group": "Immm", "property": "magnetic moments under pressure", "method": {"name": "r²SCAN, from cells of slightly less and more volume with the shape and atoms relaxed, at 0 K", "program": "dft", "known_error": "In our tests of r²SCAN on three strongly magnetic metals, the net moment's fall with pressure was within 12% of the measured one in two of them, but three times too small in YFe₂, and in 29 crystals whose d ln m/d ln V was 1 or more, another meta-GGA found no magnetic order in half, and typically differed by a factor of two in the rest."}, "notes": ["The remaining notes are on the crystal's structure and ground state.", "r²SCAN can give a metal moments that are too large, or that the real one lacks, and can choose the wrong order."], "structure": {"cell": {"a": 4.163, "b": 5.882, "c": 9.441}, "sites": [["Sr", "4i", 0, 0, 0.3026], ["Mn", "2b", 0, 0.5, 0.5], ["Rh", "4g", 0, 0.2534, 0]], "relaxed_in": "r²SCAN", "starting_structure": "a calculated one from the Alexandria database"}, "values": {"log_moment_slope_with_log_volume": 0.25, "hydrostatic_bulk_modulus_GPa": 62.0}, "ground_state": {"method": "r²SCAN", "program": "dft", "energy_above_hull_meV_per_atom": 12, "magnetic_order": "antiferromagnetic"}, "notes_on_the_results": {"notes": ["With 2% less and more volume (steps of 0.02 in ln V), and the shape and atoms relaxed, in the same magnetic order, the pressure changes by +1.30 and −1.18 GPa, which is a bulk modulus of 62.0 GPa. Each 1% of volume changes a by 0.25%, b by 0.33% and c by 0.41%.", "The integral of the spin density's size, which is 0.99 μB per atom, changes by −0.52% when squeezed and by +0.48% when stretched, so d ln m/d ln V is 0.25."]}, "run_times": {"this_property": ["r²SCAN relaxation in a fixed cell, 7 runs (10 atoms, 384 k-points, spin-polarised): from 22 s to 72 s (both of those: 3 steps) on 16 vCPUs, summing to 5.4 min."]}}